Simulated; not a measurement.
{"formula": "SrAg2InF8", "space_group": "P-1", "property": "orbital make-up of the electronic states", "method": {"name": "r²SCAN, with Löwdin's projections of the states", "program": "our DFT code", "known_error": "In our tests on 61 crystals, our DFT code and VASP agreed within 0.05 eV on a centre and 1 point on a share nine times in ten, but another choice of orbitals often changes a share by 10 to 60% of itself, and typically moves a centre by 0.1 eV, or by 0.3 for an early metal's d and 0.7 for a metal's p."}, "notes": ["Our DFT code projects the states on free atoms' orbitals, made orthogonal by Löwdin's method, and our own script averages over energy, so counts and shares are approximate.", "A shell's centre is the mean energy of the middle 80% of its filled states, over all its element's atoms, and its marks are the means around their 10% and 90% points. Its count includes its share of the bonds, so a formally empty shell has one too.", "What a shell has below the lowest energy that is counted, as in the 2s bands of N, O and F, is left out, so its count can be short.", "Energies are from the valence-band top, and states are counted down to −12 eV, or −17 for In 5s. A shell may have gaps between its marks, so its centre is a mean and needn't be a level. Weight in a distant band can pull a mark far out, and the centre too.", "The shares of the highest filled and the lowest empty state are means over any states that are degenerate with them. Those within 0.3 eV can differ, since a flatter band nearby can outweigh that state.", "The rest of the states lies in shells that aren't named, such as most elements' outer s, or in no orbital, as between the atoms. Most metals' empty p shells aren't projected on, so their neighbours' counts and shares take in part of that weight.", "The empty d shell of Sr is projected on for the shares, and not for the counts.", "The d shell of Sr is wide enough to take in part of the neighbours' states, so its weight in the filled states can be too high.", "These states are calculated without spin–orbit coupling, which would split In 5p.", "The remaining notes are on the crystal's structure and ground state.", "r²SCAN can choose the wrong magnetic order, or give one to a crystal that really has none."], "caution": "The crystal's structure or ground state is in some doubt; see the notes after the results.", "structure": {"cell": {"a": 4.141, "b": 5.489, "c": 7.517, "alpha": 92.87, "beta": 89.76, "gamma": 93.33}, "sites": [["Ag", "2i", 0.488, 0.4968, 0.745], ["Sr", "1a", 0, 0, 0], ["In", "1b", 0, 0, 0.5], ["F", "2i", 0.05, 0.768, 0.2709], ["F", "2i", 0.0448, 0.7641, 0.7097], ["F", "2i", 0.4474, 0.2256, 0.5114], ["F", "2i", 0.5019, 0.2602, 0.0127]], "relaxed_in": "r²SCAN", "starting_structure": "a calculated one from the Alexandria database"}, "values": {"filled_shells": {"Ag 4d": {"electrons_per_atom": 9.6, "centre_eV": -1.68, "lower_mark_eV": -4.1, "upper_mark_eV": -0.7}, "In 5s": {"electrons_per_atom": 0.4, "centre_eV": -6.16, "lower_mark_eV": -6.4, "upper_mark_eV": -5.1}, "In 5p": {"electrons_per_atom": 0.5, "centre_eV": -4.65, "lower_mark_eV": -5.2, "upper_mark_eV": -2.7}, "F 2p": {"electrons_per_atom": 5.7, "centre_eV": -3.6, "lower_mark_eV": -5.0, "upper_mark_eV": -2.0}}, "shares_within_0.3_eV_of_the_valence_band_top_percent": {"Ag 4d": 70, "F 2p": 27, "the rest": 3}, "shares_within_0.3_eV_of_the_conduction_band_bottom_percent": {"Ag 4d": 67, "F 2p": 30, "the rest": 2}, "shares_of_the_highest_filled_state_percent": {"Ag 4d": 67, "F 2p": 30, "the rest": 2}, "shares_of_the_lowest_empty_state_percent": {"Ag 4d": 70, "F 2p": 27, "In 5s": 1, "the rest": 3}, "other_spins_edge_below_the_valence_band_top_eV": 0.52, "other_spins_edge_above_the_conduction_band_bottom_eV": 2.64, "top_and_bottom_have_opposite_spins": false}, "ground_state": {"method": "r²SCAN", "program": "our DFT code", "energy_above_hull_meV_per_atom": 52, "magnetic_order": "ferromagnetic", "kind_of_order_is_decided_in_this_method": false}, "notes_on_the_results": {"notes": ["The remaining notes are on the crystal's structure and ground state.", "The magnetic order is undecided, since the lowest states are too close to rank with confidence.", "Without a U, the gap in r²SCAN of a compound with moments on an open d shell can be several times too narrow."]}, "run_times": {"this_property": ["Our DFT code, r²SCAN single point with density of states, 2 runs (12 atoms, 315 k-points, 1,120-point k-mesh for the density of states, spin-polarised): 78 s to 1.7 min each on 16 vCPUs (AMD EPYC).", "Of these, the runs added for the analysis of the shells (methods run: r²SCAN) used 28 vCPU-minutes.", "Of these, the runs added for the analysis of the band edges (methods run: r²SCAN) used 21 vCPU-minutes.", "A calculation may also rest on runs that weren't added for it."]}}